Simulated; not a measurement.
{"formula": "SrMg", "space_group": "Pm-3m", "property": "surface energy and work function", "of": {"face": "(1 0 0)", "terminations": ["Mg, with Sr at 2.10 Å beneath it as cut", "Sr, with Mg at 2.10 Å beneath it as cut"]}, "method": {"name": "r²SCAN on a slab", "program": "dft", "known_error": "In our r²SCAN tests, work functions were 0.2 eV too low on average and up to 0.7 (37 faces of 16 crystals), and five elements' mean surface energies within 21% of measurement; compounds' are untested."}, "notes": ["The surface stress is rough: in our test on one face of a metal, it went from 0.8 to 1.9 N/m with the mesh and the thickness.", "The cut breaks 22.7 Sr–Mg (3.64 Å) and 5.7 Sr–Sr (4.20 Å) bonds per nm², for the two new faces together.", "The slab's two sides differ, so its energy and stress are their means, and any pair of numbers is in the order of the terminations.", "The slab is bare and stoichiometric. A learned potential (PET-OMat) chose its cut and starting positions, from which r²SCAN relaxed it, with its middle held. A reconstruction may have been missed, and no other thickness was tried."], "values": {"mean_surface_energy_J_per_m2": 0.62, "work_function_eV": [3.37, 2.71], "mean_tensile_surface_stress_averaged_over_directions_N_per_m": 0.5, "outer_atoms_move_out_from_slab_middle_A": [{"Mg": 0.02}, {"Sr": -0.04}]}, "structure": {"cell": {"a": 4.197}, "sites": [["Sr", "1a", 0, 0, 0], ["Mg", "1b", 0.5, 0.5, 0.5]], "relaxed_in": "r²SCAN", "starting_structure": "a calculated one from the Materials Project", "slab": {"atoms": 8, "thickness_A": 16.8, "surface_cell": {"a": 4.2, "b": 4.2, "gamma": 90.0}}}, "ground_state": {"method": "r²SCAN", "program": "dft", "energy_above_hull_meV_per_atom": 37, "magnetic_order": "none"}, "run_times": {"this_property": ["The learned potential PET-OMat, first guess at the structure, which DFT may not use (2 atoms): 7 s on 4 vCPUs (Intel Xeon).", "The learned potential PET-OMat, screening and relaxations of candidate slabs, 3 runs (at most 112 atoms): from 19 s (1 face) to 48 s (8 faces) on 16 vCPUs, summing to 97 s.", "r²SCAN relaxation in a fixed cell, 4 runs (cell with vacuum): from 12 s (10 atoms, 63 k-points, 4 steps) to 44 s (24 atoms, 28 k-points, 5 steps) on 16 vCPUs (AMD EPYC), summing to 80 s.", "r²SCAN single point, 7 runs: from 9 s (2 atoms, 2,704 k-points) to 59 s (4 atoms, 1,620 k-points) on 4 vCPUs (AMD EPYC), summing to 3.2 min.", "r²SCAN single point (24 atoms, 60 k-points, cell with vacuum): 39 s on 16 vCPUs (AMD EPYC).", "Together these used 71 vCPU-minutes.", "These runs were for 4 cuts of its faces together."]}}